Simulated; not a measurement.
{"series": "Ions by the loss of H from BH₃₋ₙ(tBu)ₙ, in the gas", "what_changes": "the number of H ligands that tBu replaces, n", "about": "These values are gathered from the members' own records, and the series may have further members that aren't given here. A pair of members is compared in the methods that have both. The methods disagree on it if two put it in opposite orders, each by more than any stated margin, and it's otherwise too close to tell if one is within that margin. Signs are counted likewise. A percentage is null where the mean size is within the margin. Agreement between methods doesn't show that they're right.", "quantities": [{"quantity": "the threshold at 0 K of dissociative attachment, with the electron on what is lost, in eV", "methods_and_checks": ["A threshold is the least energy that an electron has to bring for the parts at rest, with no barrier or resonance calculated, and a negative one means that the step gives out energy. Single points in PySCF, in a triple-zeta basis with diffuse functions (quadruple zeta for CCSD(T)), on ωB97X-D3(BJ) structures, with a shared spin–orbit shift and, unless the value is vertical, zero-point energy. A member may never have been made. Each ion has the lowest form that any start reached. Other isomers weren't searched for, and may lie lower. Thresholds of attachment aren't checked against measurements."], "members": [{"member": "e⁻ + BH3 → BH2 + H⁻", "ωB97M-V": 3.76, "PBE0-D3(BJ)": 3.73, "r²SCAN-D4": 3.6, "B2GP-PLYP-D3(BJ)": 3.9, "CCSD(T)": 3.75}, {"member": "e⁻ + BH2(tBu) → BH(tBu) + H⁻", "ωB97M-V": 3.74, "PBE0-D3(BJ)": 3.69, "r²SCAN-D4": 3.57, "B2GP-PLYP-D3(BJ)": 3.87, "CCSD(T)": 3.73}, {"member": "e⁻ + BH(tBu)2 → B(tBu)2 + H⁻", "ωB97M-V": 3.68, "PBE0-D3(BJ)": 3.61, "r²SCAN-D4": 3.49, "B2GP-PLYP-D3(BJ)": 3.8, "CCSD(T)": 3.66}], "agreement": {"margin": 0.05, "all methods": {"on_each_member's_sign": {"agree": 3, "disagree": 0}, "on_each_pair's_order": {"agree": 2, "disagree": 0, "too_close_to_tell": 1}}, "PBE0-D3(BJ) against ωB97M-V": {"on_each_member's_sign": {"agree": 3, "disagree": 0}, "on_each_pair's_order": {"agree": 2, "disagree": 0, "too_close_to_tell": 1}, "mean_difference": -0.05, "mean_absolute_difference_as_percent_of_the_mean_size": 1.3, "mean_absolute_difference_in_changes_between_members_as_percent_of_their_mean_size": 50.0}, "r²SCAN-D4 against ωB97M-V": {"on_each_member's_sign": {"agree": 3, "disagree": 0}, "on_each_pair's_order": {"agree": 2, "disagree": 0, "too_close_to_tell": 1}, "mean_difference": -0.173, "mean_absolute_difference_as_percent_of_the_mean_size": 4.7, "mean_absolute_difference_in_changes_between_members_as_percent_of_their_mean_size": 37.5}, "B2GP-PLYP-D3(BJ) against ωB97M-V": {"on_each_member's_sign": {"agree": 3, "disagree": 0}, "on_each_pair's_order": {"agree": 2, "disagree": 0, "too_close_to_tell": 1}, "mean_difference": 0.13, "mean_absolute_difference_as_percent_of_the_mean_size": 3.5, "mean_absolute_difference_in_changes_between_members_as_percent_of_their_mean_size": 25.0}, "CCSD(T) against ωB97M-V": {"on_each_member's_sign": {"agree": 3, "disagree": 0}, "on_each_pair's_order": {"agree": 2, "disagree": 0, "too_close_to_tell": 1}, "mean_difference": -0.0133, "mean_absolute_difference_as_percent_of_the_mean_size": 0.4, "mean_absolute_difference_in_changes_between_members_as_percent_of_their_mean_size": 12.5}}}, {"quantity": "the threshold at 0 K of dissociative ionisation, in eV", "methods_and_checks": ["A threshold is the least energy that an electron has to bring for the parts at rest, with no barrier or resonance calculated, and a negative one means that the step gives out energy. Single points in PySCF, in a triple-zeta basis with diffuse functions (quadruple zeta for CCSD(T)), on ωB97X-D3(BJ) structures, with a shared spin–orbit shift and, unless the value is vertical, zero-point energy. A member may never have been made. Each ion has the lowest form that any start reached. Other isomers weren't searched for, and may lie lower. The check that follows covers only the members that are marked as within it. On 16 measured thresholds of dissociative ionisation (of halomethanes, three hydrides and three carbonyls), ωB97M-V is off by a mean of 0.25 eV (2.1%), which passes the limit of 3% that was set beforehand, as do its trends."], "members": [{"member": "e⁻ + BH3 → BH2⁺ + H + 2 e⁻", "ωB97M-V": 12.68, "PBE0-D3(BJ)": 12.74, "r²SCAN-D4": 12.83, "B2GP-PLYP-D3(BJ)": 12.61, "CCSD(T)": 12.69}, {"member": "e⁻ + BH2(tBu) → BH(tBu)⁺ (rearranged) + H + 2 e⁻", "note": "BH(tBu)⁺ has 1 stretched or broken C–C bond (2.72 Å) and 1 new B–C contact at a bonding distance (1.55 Å). So this value isn't comparable with an intact ion's."}, {"member": "e⁻ + BH(tBu)2 → B(tBu)2⁺ + H + 2 e⁻", "ωB97M-V": 9.81, "PBE0-D3(BJ)": 9.7, "r²SCAN-D4": 9.73, "B2GP-PLYP-D3(BJ)": 9.74, "CCSD(T)": 9.94}]}, {"quantity": "the threshold at 0 K of dissociative attachment, with the electron on what remains, in eV", "methods_and_checks": ["A threshold is the least energy that an electron has to bring for the parts at rest, with no barrier or resonance calculated, and a negative one means that the step gives out energy. Single points in PySCF, in a triple-zeta basis with diffuse functions (quadruple zeta for CCSD(T)), on ωB97X-D3(BJ) structures, with a shared spin–orbit shift and, unless the value is vertical, zero-point energy. A member may never have been made. Each ion has the lowest form that any start reached. Other isomers weren't searched for, and may lie lower. Thresholds of attachment aren't checked against measurements."], "members": [{"member": "e⁻ + BH3 → BH2⁻ + H", "note": "The singlet of BH2⁻ lies too close to its triplet to be sure of its spin.", "ωB97M-V": 4.25, "PBE0-D3(BJ)": 3.91, "r²SCAN-D4": 3.8, "B2GP-PLYP-D3(BJ)": 4.26, "CCSD(T)": 4.22}, {"member": "e⁻ + BH2(tBu) → BH(tBu)⁻ + H", "note": "The methods disagree on the spin of BH(tBu)⁻: the triplet is lower in PBE0-D3(BJ) and r²SCAN-D4, by up to 0.21 eV. The relaxed BH(tBu)⁻ is taken as the singlet in every method.", "ωB97M-V": 4.21, "PBE0-D3(BJ)": 4.2, "r²SCAN-D4": 4.19, "B2GP-PLYP-D3(BJ)": 4.27, "CCSD(T)": 4.13}, {"member": "e⁻ + BH(tBu)2 → B(tBu)2⁻ + H", "note": "The methods disagree on the spin of B(tBu)2⁻: the triplet is lower in PBE0-D3(BJ) and r²SCAN-D4, by up to 0.18 eV. The relaxed B(tBu)2⁻ is taken as the singlet in every method.", "ωB97M-V": 4.32, "PBE0-D3(BJ)": 4.3, "r²SCAN-D4": 4.28, "B2GP-PLYP-D3(BJ)": 4.34, "CCSD(T)": 4.2}], "agreement": {"margin": 0.05, "all methods": {"on_each_member's_sign": {"agree": 3, "disagree": 0}, "on_each_pair's_order": {"agree": 1, "disagree": 1, "too_close_to_tell": 1}}, "PBE0-D3(BJ) against ωB97M-V": {"on_each_member's_sign": {"agree": 3, "disagree": 0}, "on_each_pair's_order": {"agree": 2, "disagree": 0, "too_close_to_tell": 1}, "mean_difference": -0.123, "mean_absolute_difference_as_percent_of_the_mean_size": 2.9, "mean_absolute_difference_in_changes_between_members_as_percent_of_their_mean_size": 300.0}, "r²SCAN-D4 against ωB97M-V": {"on_each_member's_sign": {"agree": 3, "disagree": 0}, "on_each_pair's_order": {"agree": 2, "disagree": 0, "too_close_to_tell": 1}, "mean_difference": -0.17, "mean_absolute_difference_as_percent_of_the_mean_size": 4.0, "mean_absolute_difference_in_changes_between_members_as_percent_of_their_mean_size": 390.9}, "B2GP-PLYP-D3(BJ) against ωB97M-V": {"on_each_member's_sign": {"agree": 3, "disagree": 0}, "on_each_pair's_order": {"agree": 2, "disagree": 0, "too_close_to_tell": 1}, "mean_difference": 0.03, "mean_absolute_difference_as_percent_of_the_mean_size": 0.7, "mean_absolute_difference_in_changes_between_members_as_percent_of_their_mean_size": 45.5}, "CCSD(T) against ωB97M-V": {"on_each_member's_sign": {"agree": 3, "disagree": 0}, "on_each_pair's_order": {"agree": 1, "disagree": 0, "too_close_to_tell": 2}, "mean_difference": -0.0767, "mean_absolute_difference_as_percent_of_the_mean_size": 1.8, "mean_absolute_difference_in_changes_between_members_as_percent_of_their_mean_size": 81.8}}}]}